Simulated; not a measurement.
{"formula": "CaLa3Ag2", "space_group": "Pmc2_1", "property": "plasma frequency and Fermi velocity", "method": {"name": "r²SCAN", "program": "The DFT code and BoltzTraP2 26.3.1", "known_error": "In our tests on 28 metals, its plasma frequencies missed the measured ones by 13% in the median and were mostly too high, most of all in the magnets Fe and FeSn, at 1.7 and 2.6 times the measured."}, "notes": ["BoltzTraP2 interpolated the bands from 260 irreducible k-points. The sums over the Fermi surface are at 300 K, without spin–orbit coupling. The plasma frequency is Drude's, unscreened. All electrons are taken to have one mean free path λ, which isn't calculated. Correlations that make electrons heavier are left out."], "values": {"plasma_frequency_eV": 1.86, "rms_fermi_velocity_1e5_m_per_s": 1.97, "resistivity_times_mean_free_path_1e-16_ohm_m2": 30.4, "lowest_plasma_frequency_eV": 1.55, "highest_plasma_frequency_eV": 2.21, "resistivity_times_mean_free_path_along_best_axis_1e-16_ohm_m2": 22.7, "resistivity_times_mean_free_path_along_worst_axis_1e-16_ohm_m2": 42.2}, "structure": {"cell": {"a": 5.266, "b": 9.552, "c": 7.432}, "sites": [["Ca", "2a", 0, 0.067, 0], ["La", "2a", 0, 0.3377, 0.3586], ["La", "2b", 0.5, 0.1736, 0.6659], ["La", "2b", 0.5, 0.4228, 0.0218], ["Ag", "2a", 0, 0.3455, 0.7745], ["Ag", "2b", 0.5, 0.1438, 0.2532]], "relaxed_in": "r²SCAN", "starting_structure": "a calculated one from the Alexandria database"}, "ground_state": {"method": "r²SCAN", "program": "dft", "energy_above_hull_meV_per_atom": 23, "magnetic_order": "none"}, "notes_on_the_results": {"notes": ["The plasma frequency is 2.21 eV along a, 1.77 along c and 1.55 along b, with a root mean square of 1.86. On their own k-mesh, these sums have 1.06 states per eV and atom at the Fermi level.", "The resistivity times λ is 22.7 × 10⁻¹⁶ Ω m² along a, 32.1 along c and 42.2 along b, with a harmonic mean of 30.4."]}, "run_times": {"this_property": ["r²SCAN single point with band energies, 5 runs (12 atoms, 120 k-points): from 17 s (bands at 45 k-points) to 60 s (bands at 320 k-points) on 16 vCPUs (AMD EPYC), summing to 3.2 min.", "BoltzTraP2, band interpolation and Boltzmann transport, 3 runs (12 atoms, 9 bands): from 3 s (105 irreducible k-points) to 5 s (260 irreducible k-points) on 4 vCPUs (Intel Xeon), summing to 12 s.", "Together these used 52 vCPU-minutes."]}}